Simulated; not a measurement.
{"formula": "Au2InSn", "space_group": "Pmmn", "property": "plasma frequency and Fermi velocity", "method": {"name": "r²SCAN", "program": "The DFT code and BoltzTraP2 26.3.1", "known_error": "In our tests on 28 metals, its plasma frequencies missed the measured ones by 13% in the median and were mostly too high, most of all in the magnets Fe and FeSn, at 1.7 and 2.6 times the measured."}, "notes": ["BoltzTraP2 interpolated the bands from 858 irreducible k-points. The sums over the Fermi surface are at 300 K, without spin–orbit coupling. The plasma frequency is Drude's, unscreened. All electrons are taken to have one mean free path λ, which isn't calculated. Correlations that make electrons heavier are left out."], "values": {"plasma_frequency_eV": 6.26, "rms_fermi_velocity_1e5_m_per_s": 10.6, "resistivity_times_mean_free_path_1e-16_ohm_m2": 14.0, "lowest_plasma_frequency_eV": 5.76, "highest_plasma_frequency_eV": 6.88, "resistivity_times_mean_free_path_along_best_axis_1e-16_ohm_m2": 12.0, "resistivity_times_mean_free_path_along_worst_axis_1e-16_ohm_m2": 15.4}, "structure": {"origin_choice": 2, "cell": {"a": 4.337, "b": 5.628, "c": 7.375}, "sites": [["Au", "4e", 0.25, 0.5017, 0.2493], ["In", "2a", 0.25, 0.25, 0.584], ["Sn", "2b", 0.25, 0.75, 0.9104]], "relaxed_in": "r²SCAN", "starting_structure": "a calculated one from the Alexandria database"}, "ground_state": {"method": "r²SCAN", "program": "dft", "energy_above_hull_meV_per_atom": 0, "magnetic_order": "none"}, "notes_on_the_results": {"notes": ["The plasma frequency is 6.88 eV along a, 6.10 along c and 5.76 along b, with a root mean square of 6.26. On their own k-mesh, these sums have 0.30 states per eV and atom at the Fermi level.", "The resistivity times λ is 12.0 × 10⁻¹⁶ Ω m² along a, 15.3 along c and 15.4 along b, with a harmonic mean of 14.0.", "The remaining notes are on the crystal's structure and ground state.", "The crystal's relaxation began in space group P2_1/m with 8 atoms in the primitive cell, and ended within 0.03 Å of the higher symmetry of space group Pmmn."]}, "run_times": {"this_property": ["r²SCAN single point with band energies, 5 runs (8 atoms, 240 k-points): from 11 s (bands at 124 k-points) to 21 s (bands at 858 k-points) on 16 vCPUs (AMD EPYC), summing to 85 s.", "BoltzTraP2, band interpolation and Boltzmann transport, 3 runs (8 atoms, 6 bands): from 15 s (858 irreducible k-points) to 18 s (124 irreducible k-points) on 4 vCPUs (Intel Xeon), summing to 49 s.", "Together these used 26 vCPU-minutes."]}}